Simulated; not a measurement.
{"material": "W(110) on GaN(11−20) (wurtzite structure)", "family": "metal films on covalent crystals", "design": {"metal": "W(110)", "substrate": "GaN(11-20)"}, "interface": "W(110) on GaN(11−20) (wurtzite structure)", "metal_structure": "bcc", "model": "A clean film on a clean face, at 0 K. It is strained to a common cell with at least six of its atoms to a layer, and never to a smaller one or a multiple of that, even where the two lattices match, so it usually meets the face at many different sites. The work of adhesion is the work to part them, or twice the metal's surface energy if that is less. The contact angle follows from it by the Young–Dupré equation.", "method": "r²SCAN+rVV10 with PAW at 450 eV, in the DFT code. The learned potential PET-MAD searched for the face's reconstruction and the film's placing, and DFT relaxed the lowest that it found, with the ceramic's lower half held and the film's outer layers rigid. There is no dipole correction. Each material's crystal and surface energy, and an insulator's band edges, were calculated once beforehand, and aren't among this design's timed runs.", "check_against_measurements": {"summary": "This method failed its check. The work of adhesion was compared with published wetting, mostly read at second hand. Nearly all is of liquid drops, whose works were divided by 0.78, the median ratio of the liquids' measured tensions to the calculated surface energies. On 27 pairs, changes were 0.65 J/m² off, where 0.45 was allowed and predicting none gives 0.61, and the values were 0.7 J/m² too high on average, perhaps because the measured faces were oxidised. Changes of metal on one crystal were 0.44 off, against 0.70, and changes of crystal 0.92, against 0.36. The angle was not scored, and the height and the barrier are unchecked. Only six of the listed crystals were compared, and no film of Sb, Bi or a compound.", "properties": {}}, "work_of_adhesion_J_per_m2": 3.07, "work_to_part_J_per_m2": 3.07, "work_to_part_before_sides_relax_J_per_m2": 4.32, "work_to_part_by_PET_MAD_J_per_m2": 2.44, "given_back_as_sides_relax_J_per_m2": {"film": 0.48, "ceramic": 0.78}, "contact_angle_degrees": 102, "metal_surface_energy_J_per_m2": 3.91, "ceramic_surface_energy_mean_of_both_faces_J_per_m2": 2.18, "first_layer_above_highest_ceramic_atom_angstrom": 1.96, "first_layer_to_nearest_ceramic_atom": {"W–Ga": {"least_angstrom": 2.5, "mean_angstrom": 2.69, "film_atoms": 12, "film_atoms_near_the_least": 10, "near_means_within_angstrom": 0.35}, "W–N": {"least_angstrom": 2.04, "mean_angstrom": 2.62, "film_atoms": 12, "film_atoms_near_the_least": 6, "near_means_within_angstrom": 0.35}}, "in_the_top_angstrom_of_a_cell_of_the_bare_face": "2 N and 2 Ga", "area_angstrom2": 85.4, "film_principal_strains": [0.0048, 0.002], "angle_as_laid_between_film_shortest_in_plane_bond_and_face_shortest_repeat_degrees": 19.5, "k_mesh": [5, 2, 1], "electron_barrier_with_HSE06_edges_eV": 1.06, "ceramic_HSE06_gap_on_its_mesh_eV": 3.25, "barrier_range_over_the_middle_atoms_eV": 0.2, "barrier_definition": "The bulk's HSE06 conduction edge, lined up on the electrostatic potential at the slab's middle atoms, less the slab's r²SCAN+rVV10 Fermi level. The range is the span of those atoms' line-ups. That span is between single sites of a thin, relaxed slab, and isn't the mean's error. In 173 test designs the innermost atoms alone moved the mean by at most about 0.25 eV.", "bulk_HSE06_and_r2SCAN_edges_seconds_on_16_CPUs": 12, "structure_relaxed_by_PET_MAD": {"cell_angstrom": [[-5.501, 0.0, 0.0], [0.0, -15.518, 0.0], [0.0, 0.0, 27.837]], "elements": ["Ga", "Ga", "Ga", "Ga", "Ga", "Ga", "N", "N", "N", "N", "N", "N", "Ga", "Ga", "Ga", "N", "N", "N", "Ga", "Ga", "Ga", "N", "N", "N", "Ga", "Ga", "Ga", "Ga", "Ga", "Ga", "N", "N", "N", "N", "N", "N", "Ga", "Ga", "Ga", "Ga", "Ga", "Ga", "N", "N", "N", "N", "N", "N", "Ga", "Ga", "Ga", "Ga", "Ga", "Ga", "N", "N", "N", "N", "N", "N", "Ga", "Ga", "Ga", "N", "N", "N", "Ga", "Ga", "Ga", "N", "N", "N", "W", "W", "W", "W", "W", "W", "W", "W", "W", "W", "W", "W", "W", "W", "W", "W", "W", "W", "W", "W", "W", "W", "W", "W", "W", "W", "W", "W", "W", "W", "W", "W", "W", "W", "W", "W", "W", "W", "W", "W", "W", "W", "W", "W", "W", "W", "W", "W"], "positions_angstrom": [[-3.49, -5.296, 5.707], [-3.49, -0.123, 5.707], [-3.49, -10.469, 5.707], [-2.012, -7.882, 5.707], [-2.012, -2.71, 5.707], [-2.012, -13.055, 5.707], [-3.68, -7.106, 5.5], [-3.68, -1.934, 5.5], [-3.68, -12.279, 5.5], [-1.822, -9.693, 5.5], [-1.822, -4.52, 5.5], [-1.822, -14.866, 5.5], [-4.595, -7.758, 7.051], [-4.595, -2.586, 7.051], [-4.595, -12.931, 7.051], [-4.59, -9.704, 7.08], [-4.59, -4.531, 7.08], [-4.59, -14.876, 7.08], [-0.906, -5.172, 7.051], [-0.906, -15.517, 7.051], [-0.906, -10.345, 7.051], [-0.912, -7.117, 7.08], [-0.912, -1.944, 7.08], [-0.912, -12.29, 7.08], [-3.668, -5.181, 8.689], [-3.668, -0.008, 8.689], [-3.668, -10.354, 8.689], [-1.834, -7.767, 8.689], [-1.834, -2.595, 8.689], [-1.834, -12.94, 8.689], [-3.668, -7.13, 8.689], [-3.668, -1.957, 8.689], [-3.668, -12.303, 8.689], [-1.834, -9.716, 8.689], [-1.834, -4.544, 8.689], [-1.834, -14.889, 8.689], [-0.947, -5.185, 10.275], [-0.937, -0.011, 10.269], [-0.88, -10.35, 10.247], [-4.567, -7.763, 10.263], [-4.612, -2.593, 10.261], [-4.561, -12.951, 10.267], [-0.903, -7.135, 10.306], [-0.949, -1.961, 10.295], [-0.886, -12.3, 10.271], [-4.549, -9.713, 10.287], [-4.616, -4.546, 10.305], [-4.601, -14.899, 10.289], [-3.762, -5.164, 11.937], [-3.724, -15.538, 11.9], [-3.588, -10.362, 11.845], [-1.772, -7.766, 11.924], [-1.897, -2.605, 11.868], [-1.76, -12.928, 11.877], [-3.611, -7.099, 11.832], [-3.719, -1.96, 11.877], [-3.581, -12.298, 11.85], [-1.776, -9.702, 11.857], [-1.918, -4.543, 11.851], [-1.9, -14.865, 11.85], [-4.424, -7.723, 13.4], [-4.626, -2.59, 13.459], [-4.397, -12.939, 13.446], [-4.465, -9.673, 13.39], [-4.7, -4.524, 13.61], [-4.691, -14.885, 13.439], [-1.16, -5.221, 13.456], [-1.056, 0.043, 13.426], [-0.827, -10.294, 13.404], [-0.9, -7.139, 13.593], [-0.995, -1.929, 13.42], [-0.746, -12.259, 13.388], [-3.313, -12.177, 15.778], [-4.219, -9.624, 15.403], [-0.66, -12.159, 15.402], [-1.549, -9.583, 15.841], [-2.32, -6.992, 15.517], [-3.257, -4.418, 15.482], [-3.999, -1.766, 15.863], [-5.142, -7.024, 15.728], [-0.439, -4.352, 15.726], [-1.325, -1.815, 15.411], [-2.25, -14.719, 15.765], [-4.939, -14.79, 15.491], [-4.185, -13.409, 17.869], [-5.095, -10.842, 17.864], [-1.372, -13.448, 17.862], [-2.347, -10.845, 17.903], [-3.258, -8.227, 17.864], [-4.13, -5.665, 17.835], [-5.067, -3.073, 17.878], [-0.479, -8.253, 17.876], [-1.419, -5.653, 17.839], [-2.293, -3.097, 17.868], [-3.193, -0.478, 17.915], [-0.453, -0.497, 17.876], [-3.237, -12.133, 20.102], [-4.154, -9.547, 20.102], [-0.486, -12.133, 20.102], [-1.403, -9.547, 20.102], [-2.32, -6.96, 20.102], [-3.237, -4.374, 20.102], [-4.154, -1.788, 20.102], [-5.071, -6.96, 20.102], [-0.486, -4.374, 20.102], [-1.403, -1.788, 20.102], [-2.32, -14.72, 20.102], [-5.071, -14.72, 20.102], [-4.154, -13.426, 22.337], [-5.071, -10.84, 22.337], [-1.403, -13.426, 22.337], [-2.32, -10.84, 22.337], [-3.237, -8.254, 22.337], [-4.154, -5.667, 22.337], [-5.071, -3.081, 22.337], [-0.486, -8.254, 22.337], [-1.403, -5.667, 22.337], [-2.32, -3.081, 22.337], [-3.237, -0.495, 22.337], [-0.486, -0.495, 22.337]]}, "structure_relaxed_by_DFT": {"cell_angstrom": [[-5.501, 0.0, 0.0], [0.0, -15.518, 0.0], [0.0, 0.0, 27.837]], "elements": ["Ga", "Ga", "Ga", "Ga", "Ga", "Ga", "N", "N", "N", "N", "N", "N", "Ga", "Ga", "Ga", "N", "N", "N", "Ga", "Ga", "Ga", "N", "N", "N", "Ga", "Ga", "Ga", "Ga", "Ga", "Ga", "N", "N", "N", "N", "N", "N", "Ga", "Ga", "Ga", "Ga", "Ga", "Ga", "N", "N", "N", "N", "N", "N", "Ga", "Ga", "Ga", "Ga", "Ga", "Ga", "N", "N", "N", "N", "N", "N", "Ga", "Ga", "Ga", "N", "N", "N", "Ga", "Ga", "Ga", "N", "N", "N", "W", "W", "W", "W", "W", "W", "W", "W", "W", "W", "W", "W", "W", "W", "W", "W", "W", "W", "W", "W", "W", "W", "W", "W", "W", "W", "W", "W", "W", "W", "W", "W", "W", "W", "W", "W", "W", "W", "W", "W", "W", "W", "W", "W", "W", "W", "W", "W"], "positions_angstrom": [[-3.49, -5.296, 5.707], [-3.49, -0.123, 5.707], [-3.49, -10.469, 5.707], [-2.012, -7.882, 5.707], [-2.012, -2.71, 5.707], [-2.012, -13.055, 5.707], [-3.68, -7.106, 5.5], [-3.68, -1.934, 5.5], [-3.68, -12.279, 5.5], [-1.822, -9.693, 5.5], [-1.822, -4.52, 5.5], [-1.822, -14.866, 5.5], [-4.595, -7.758, 7.051], [-4.595, -2.586, 7.051], [-4.595, -12.931, 7.051], [-4.59, -9.704, 7.08], [-4.59, -4.531, 7.08], [-4.59, -14.876, 7.08], [-0.906, -5.172, 7.051], [-0.906, -15.517, 7.051], [-0.906, -10.345, 7.051], [-0.912, -7.117, 7.08], [-0.912, -1.944, 7.08], [-0.912, -12.29, 7.08], [-3.668, -5.181, 8.689], [-3.668, -0.008, 8.689], [-3.668, -10.354, 8.689], [-1.834, -7.767, 8.689], [-1.834, -2.595, 8.689], [-1.834, -12.94, 8.689], [-3.668, -7.13, 8.689], [-3.668, -1.957, 8.689], [-3.668, -12.303, 8.689], [-1.834, -9.716, 8.689], [-1.834, -4.544, 8.689], [-1.834, -14.889, 8.689], [-0.946, -5.185, 10.273], [-0.937, -0.013, 10.268], [-0.881, -10.352, 10.252], [-4.567, -7.765, 10.263], [-4.616, -2.591, 10.263], [-4.563, -12.949, 10.268], [-0.9, -7.131, 10.299], [-0.945, -1.956, 10.272], [-0.881, -12.297, 10.256], [-4.556, -9.708, 10.269], [-4.618, -4.542, 10.297], [-4.608, -14.891, 10.268], [-3.763, -5.155, 11.942], [-3.729, -15.53, 11.88], [-3.594, -10.356, 11.834], [-1.772, -7.766, 11.925], [-1.9, -2.595, 11.851], [-1.756, -12.932, 11.868], [-3.612, -7.092, 11.819], [-3.718, -1.947, 11.846], [-3.573, -12.288, 11.818], [-1.781, -9.697, 11.835], [-1.918, -4.536, 11.829], [-1.906, -14.865, 11.823], [-4.417, -7.745, 13.388], [-4.614, -2.55, 13.465], [-4.382, -12.901, 13.437], [-4.496, -9.675, 13.351], [-4.646, -4.503, 13.626], [-4.698, -14.855, 13.402], [-1.16, -5.193, 13.446], [-1.065, 0.036, 13.413], [-0.862, -10.294, 13.414], [-0.93, -7.122, 13.62], [-0.987, -1.924, 13.364], [-0.749, -12.264, 13.364], [-3.26, -12.174, 15.724], [-4.173, -9.644, 15.384], [-0.617, -12.176, 15.401], [-1.523, -9.618, 15.801], [-2.307, -7.008, 15.49], [-3.221, -4.449, 15.474], [-4.026, -1.78, 15.82], [-5.102, -7.038, 15.684], [-0.411, -4.348, 15.682], [-1.357, -1.85, 15.382], [-2.254, -14.77, 15.719], [-4.923, -14.796, 15.44], [-4.169, -13.428, 17.815], [-5.074, -10.85, 17.822], [-1.359, -13.454, 17.805], [-2.335, -10.856, 17.854], [-3.255, -8.246, 17.819], [-4.12, -5.676, 17.782], [-5.053, -3.091, 17.832], [-0.472, -8.265, 17.819], [-1.41, -5.681, 17.79], [-2.279, -3.113, 17.819], [-3.185, -0.492, 17.858], [-0.456, -0.511, 17.832], [-3.227, -12.147, 20.05], [-4.144, -9.56, 20.05], [-0.476, -12.147, 20.05], [-1.393, -9.56, 20.05], [-2.31, -6.974, 20.05], [-3.227, -4.388, 20.05], [-4.144, -1.801, 20.05], [-5.061, -6.974, 20.05], [-0.476, -4.388, 20.05], [-1.393, -1.801, 20.05], [-2.31, -14.733, 20.05], [-5.061, -14.733, 20.05], [-4.144, -13.44, 22.286], [-5.061, -10.853, 22.286], [-1.393, -13.44, 22.286], [-2.31, -10.853, 22.286], [-3.227, -8.267, 22.286], [-4.144, -5.681, 22.286], [-5.061, -3.094, 22.286], [-0.476, -8.267, 22.286], [-1.393, -5.681, 22.286], [-2.31, -3.094, 22.286], [-3.227, -0.508, 22.286], [-0.476, -0.508, 22.286]]}, "run_times": ["search of a film's placings with PET-MAD (120 atoms): 69 s on 16 vCPUs (AMD EPYC).", "r²SCAN+rVV10 relaxation of a slab, 5 runs (48 to 120 atoms): 45 to 667 s each on 16 vCPUs (Intel Xeon).", "r²SCAN+rVV10 levels of a slab (120 atoms): 110 s on 16 vCPUs (Intel Xeon)."]}